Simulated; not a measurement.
{"formula": "Sn2GeF8", "space_group": "C2/m", "property": "Seebeck coefficient against doping and temperature", "of": {"carriers": "holes"}, "method": {"name": "Boltzmann equation at a constant relaxation time, on HSE06's bands with spin–orbit coupling, as our own script fitted them to its levels and r²SCAN's", "program": "The DFT code and BoltzTraP2 26.3.1", "known_error": "In our only tests with gaps over 1 eV in r²SCAN, on three oxides and TiCoSb, whose gaps reach 2.2 eV, it fell short of all 14 measured coefficients, typically by a third."}, "notes": ["BoltzTraP2 interpolated the bands from 481 k-points that symmetry leaves distinct, and misses further points near the edges by about 1 meV.", "Each mass is that of one parabolic band with as many holes and the same conductivity or Seebeck coefficient.", "The values without an axis are for grains of all orientations side by side. In so low a symmetry the axes are the conductivity's principal ones, which are found anew at each doping and temperature.", "While one sign of carrier conducts, the coefficient depends on how the relaxation time changes with energy, and not on its length. The second set of values has scattering in proportion to the density of states, which in doped crystals missed measurements by more, nearly always falling short, and sometimes had the wrong sign.", "Doping only moves the Fermi level in the static crystal's bands, which is crude at 10²¹ per cm³. Phonon drag and polarons are left out, and whether the crystal can be so doped or so heated isn't calculated.", "The remaining notes are on the crystal's structure and ground state.", "The gap of a halide in r²SCAN+rVV10 is typically 25 to 35% too narrow, by our tests."], "caution": "Some of these results are doubtful; see the notes after them.", "values": {"net_doping_per_cm3": [1e+18, 1e+19, 1e+20, 1e+21], "seebeck_coefficient_microvolt_per_K": {"300 K": [734, 535, 338, 149], "600 K": [786, 588, 390, 190], "900 K": [805, 606, 408, 206]}, "seebeck_coefficient_with_scattering_by_density_of_states_microvolt_per_K": {"300 K": [679, 481, 286, 118], "600 K": [773, 574, 377, 187], "900 K": [816, 618, 420, 225]}, "seebeck_coefficient_by_axis_microvolt_per_K": {"best conducting": {"300 K": [738, 539, 342, 151], "600 K": [786, 588, 389, 188], "900 K": [801, 603, 404, 202]}, "second": {"300 K": [735, 536, 339, 152], "600 K": [790, 592, 394, 194], "900 K": [808, 610, 411, 209]}, "third": {"300 K": [715, 517, 319, 129], "600 K": [773, 575, 377, 179], "900 K": [808, 610, 412, 214]}}, "conductivity_over_relaxation_time_1e18_per_ohm_m_s": {"300 K": [0.01, 0.1, 0.99, 8.8], "600 K": [0.0073, 0.073, 0.72, 6.7], "900 K": [0.0057, 0.057, 0.57, 5.3]}, "conductivity_over_relaxation_time_by_axis_1e18_per_ohm_m_s": {"best conducting": {"300 K": [0.014, 0.14, 1.4, 13], "600 K": [0.011, 0.11, 1.1, 9.8], "900 K": [0.0084, 0.084, 0.83, 7.7]}, "second": {"300 K": [0.012, 0.12, 1.2, 10], "600 K": [0.0087, 0.087, 0.86, 8.1], "900 K": [0.007, 0.07, 0.7, 6.5]}, "third": {"300 K": [0.0038, 0.038, 0.37, 3.0], "600 K": [0.0024, 0.024, 0.24, 2.1], "900 K": [0.0018, 0.018, 0.18, 1.7]}}, "fermi_level_below_the_valence_band_top_eV": {"300 K": [-0.16, -0.1, -0.04, 0.03], "600 K": [-0.38, -0.26, -0.14, -0.01], "900 K": [-0.6, -0.43, -0.25, -0.06]}, "conductivity_mass_in_electron_masses": {"300 K": [2.8, 2.8, 2.9, 3.2], "600 K": [3.9, 3.9, 3.9, 4.2], "900 K": [4.9, 4.9, 4.9, 5.3]}, "seebeck_mass_in_electron_masses": {"300 K": [6.4, 6.4, 6.4, 6.1], "600 K": [4.8, 4.8, 4.8, 4.4], "900 K": [3.7, 3.7, 3.7, 3.4]}, "highest_power_factor_over_relaxation_time_1e10_W_per_m_K2_s": {"300 K": 20, "600 K": 24, "900 K": 23}, "doping_at_that_power_factor_per_cm3": {"300 K": 7e+20, "600 K": 1e+21, "900 K": 1e+21}, "seebeck_coefficient_at_that_power_factor_microvolt_per_K": {"300 K": 176, "600 K": 193, "900 K": 206}, "gap_of_these_bands_eV": 4.9}, "structure": {"cell": {"a": 9.406, "b": 7.13, "c": 5.32, "beta": 105.67}, "sites": [["Sn", "4i", 0.355, 0, 0.7097], ["Ge", "2a", 0, 0, 0], ["F", "4i", 0.1148, 0, 0.7795], ["F", "4i", 0.3999, 0, 0.1167], ["F", "8j", 0.1152, 0.1785, 0.1966]], "relaxed_in": "r²SCAN+rVV10", "starting_structure": "a calculated one from the Alexandria database"}, "ground_state": {"method": "r²SCAN+rVV10", "program": "dft", "energy_above_hull_meV_per_atom": 24, "magnetic_order": "none"}, "notes_on_the_results": {"notes": ["The bands are r²SCAN's, corrected by a fit to HSE06's own levels at 43 k-points. Near the edges the fit misses a point that is left out of it by about 1 meV, on average.", "The bands have a gap of 4.90 eV, against a gap of 4.16 eV in r²SCAN with spin–orbit coupling.", "Within 0.3 eV of their top, the valence bands have maxima at a point near k = (0.31, 0.42, −0.29) (4 valleys). Here k is in the reciprocal axes of the conventional cell. Valleys with a barrier of under 15 meV between them count as one.", "The highest power factor is sought among the dopings of 10¹⁷ to 10²¹ per cm³ that give the coefficient the carriers' own sign, and leave the Fermi level within 0.5 eV of the gap. At 900 K it is still rising at one of those limits."]}, "run_times": {"this_property": ["r²SCAN single point, 2 runs (11 atoms): 7 s (60 k-points) and 10 s (245 k-points) on 4 vCPUs (AMD EPYC).", "r²SCAN single point with band energies (11 atoms, 60 k-points, bands at 119 k-points): 7 s on 16 vCPUs (AMD EPYC).", "r²SCAN single point with band energies, 2 runs (11 atoms, 60 k-points): 11 s (bands at 68 k-points) and 11 s (bands at 53 k-points) on 4 vCPUs (AMD EPYC).", "r²SCAN+SOC single point with band energies, 7 runs (11 atoms, 60 k-points): from 8 s (bands at 12 k-points) to 30 s (bands at 150 k-points) on 16 vCPUs (AMD EPYC), summing to 2.1 min.", "Gaussian-process model of a hybrid's correction to the bands, 3 runs: 1 s each on 4 vCPUs (Intel Xeon), summing to 3 s.", "HSE06+SOC single point with band energies, 2 runs (11 atoms, 30 k-points, light settings): 75 s (bands at 13 k-points) and 76 s (bands at 18 k-points) on 16 vCPUs (AMD EPYC).", "BoltzTraP2, band interpolation and Boltzmann transport (11 atoms, 5 bands, 481 irreducible k-points): 6 s on 4 vCPUs (Intel Xeon).", "BoltzTraP2, band interpolation and search for valleys (11 atoms, 5 bands, 481 irreducible k-points): 4 s on 4 vCPUs (Intel Xeon).", "Together these used 80 vCPU-minutes."]}}